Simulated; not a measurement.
{"formula": "BaTeS3", "space_group": "Pnma", "property": "point defect", "of": {"defect": "S vacancy", "site": ["S", "8d", 0.1232, 0.514, 0.8416]}, "method": {"name": "HSE06 supercell at one k-point, with the atoms held where r²SCAN+rVV10 left them after a search in PBEsol, and corrected for its size", "program": "VASP 6.6.1, with our DFT code for the band gap and the permittivities, and pydefect 0.10.1 for the correction", "known_error": "Seven anion vacancies' levels were 0.5 eV from measured ones on average."}, "notes": ["The remaining notes are on the crystal's structure and ground state.", "The gap in r²SCAN+rVV10 is typically 20 to 30% too narrow, by our tests."], "caution": "Some of these results are doubtful; see the notes after them.", "structure": {"cell": {"a": 7.435, "b": 6.912, "c": 10.981}, "sites": [["Ba", "4c", 0.245, 0.25, 0.0869], ["Te", "4c", 0.4767, 0.25, 0.7552], ["S", "4c", 0.1309, 0.25, 0.5556], ["S", "8d", 0.1232, 0.514, 0.8416]], "relaxed_in": "r²SCAN+rVV10", "starting_structure": "a calculated one from the Materials Project"}, "values": {"host_band_gap_eV": 2.68, "stable_charges": [2, 0], "further_charges_may_be_stable": true, "transition_levels": [{"charges": "+2/0", "above_valence_band_eV": 0.9, "below_conduction_band_eV": 1.78}]}, "ground_state": {"method": "r²SCAN+rVV10", "program": "our DFT code", "energy_above_hull_meV_per_atom": 0, "magnetic_order": "none"}, "notes_on_the_results": {"notes": ["Charges from +2 to 0 were calculated, in a supercell of 60 atoms whose images lie 10.2 Å apart. There, at one mean-value k-point, away from Γ, VASP relaxed six defect structures with PBEsol, and then, with r²SCAN+rVV10, the best at each charge that the defect held. A relaxation stops, often at its first step in the second functional, once it is predicted to gain under 4 meV more in the first or 8 meV in the second, and that gain is counted. One that runs out of steps may have up to 50 meV left. The size correction (after Kumagai and Oba) uses a static permittivity of 11.0 to 17.4 by axis. Of two sites it is on the one that is lowest at a charge of +2, by 0.08 eV in PBEsol. Its other charges were started only there, and on another site its levels may differ.", "VASP then ran HSE06 on three of the defect's structures and on the perfect cell, with the atoms held. Those are the states that were stable in r²SCAN or might become so, and the hybrid hasn't tested any other charge. The valence-band top is the perfect cell's highest level, moved by r²SCAN's step from its k-point to the true top, and the gap of 2.7 eV is HSE06's by our DFT code. These values leave out spin–orbit coupling, which narrows the ground state's gap by 0.03 eV.", "As the Fermi level rises through the gap, the defect's charge seems to go from +2 to 0. (+2/0) lies 0.90 eV above the valence-band top and 1.78 eV below the conduction-band bottom. It takes more than one electron at once, but there the charge +1 lies 0.06 eV higher, so near that a negative U isn't shown. No negative state was found to be stable in the gap.", "Counting from the valence-band top, the study from r²SCAN+rVV10's energies, in the same gap, has (+2/+1) at 0.79 eV; (+1/0) at 0.85 eV.", "At a charge of +2, its nearest Te (at first 2.38 Å away) moves about 0.15 Å outwards. At a charge of 0, its nearest Te (at first 2.38 Å away) moves about 0.3 Å inwards.", "No run was made at a negative charge, since the search stops where PBEsol shows no level of the defect's own for more electrons, so such a state isn't ruled out.", "The study in r²SCAN has these doubts, which the hybrid hasn't tested. A separate search, for the crystal's doping limits, found this defect lower, with a formation energy at the valence-band top of 4.90 eV at a charge of −2, though perhaps on another site. So a stable charge or a level may be missing or wrong here.", "HSE06 often makes so wide a gap too narrow, by a few tenths of an eV or, in the widest, by over 2 eV, so levels may lie further from one edge or both than is given, and one just inside the true gap may be missed."]}, "run_times": {"this_property": ["Our DFT code, r²SCAN single point, 2 runs (20 atoms): 11 s (24 k-points) and 19 s (72 k-points) on 4 vCPUs (AMD EPYC).", "Our DFT code, r²SCAN single point with band energies, 2 runs (20 atoms, 24 k-points): 7 s (bands at 16 k-points) and 10 s (bands at 44 k-points) on 16 vCPUs (AMD EPYC).", "Our DFT code, r²SCAN single point with band energies (20 atoms, 24 k-points, bands at 14 k-points): 16 s on 4 vCPUs (AMD EPYC).", "Our DFT code, HSE06 single point with band energies (20 atoms, 24 k-points, bands at 3 k-points): 2.4 min on 32 vCPUs (AMD EPYC).", "Our DFT code, r²SCAN single point with band energies (20 atoms, 54 k-points, bands at 4 k-points): 27 s on 4 vCPUs (AMD EPYC).", "Our DFT code, r²SCAN DFPT Γ-point phonons, permittivity and Born charges with their ground state (20 atoms, 36 k-points, 75-point k-mesh for the density and further k-points of its own for the field's response): 2.1 min on 16 vCPUs (AMD EPYC).", "Our DFT code, r²SCAN DFPT Γ-point phonons with their ground state (20 atoms, 96 k-points): 2.2 min on 16 vCPUs (AMD EPYC).", "pydefect, finite-size charge corrections, 9 runs: 2 to 4 s each on 4 vCPUs, summing to 25 s.", "Its runs, timed or not, include those on the perfect crystal, and the semilocal search for the defect's structures."]}}